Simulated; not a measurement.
{"material": "amorphous Hf₅₄Si₂₈Al₁₃Zr₅ oxide", "family": "amorphous high-κ oxides", "design": {"base": "Hf", "second": "Zr", "second_percent": 5, "third": "Al", "third_percent": 13, "fourth": "Si", "fourth_percent": 28, "nitrogen": 0}, "nominal_atomic_percent": {"Al": 4.43, "Hf": 18.4, "O": 65.93, "Si": 9.54, "Zr": 1.7}, "method": "One cell of this glass, which learned potentials quenched from the melt and DFT then relaxed. One cell's values scatter about the glass's. Springs kept the hot anions from pairing. So fast a quench leaves more disorder than a real glass has, and the composition may really crystallise or unmix. VASP then calculated the cells in r²SCAN+rVV10 at one k-point, without spin. A cell counts as relaxed if no force is over 0.15 eV/Å. A learned potential proposes how the ions follow a strain or a field, and directions in which it slides are pinned. That can leave one cell's modulus a fifth too high. The moduli are Voigt's averages, an upper bound. Neighbours are counted within 1.32 times the cation's usual distance to its three nearest anions, and their means are over the cations. The mean bond length averages each kind of bond's median. The formation energy is from the elements' crystals and molecules, whose runs had their own cutoff and k-meshes, with no correction. The electrons' responses are plain r²SCAN's. The spectrum is of independent electrons on a finer mesh, with the empty bands raised by HSE06's shift. Tauc's line is fitted where α is 30,000 to 200,000 per cm, and no gap is given where it ends well below the cells' lowest transitions. The index is at 633 nm, from ε∞ in a finite field, with that spectrum's dispersion.", "check_against_measurements": {"summary": "Against measurements on dense films and bulk glasses of oxides and oxynitrides, this method's mean error, and its root-mean-square error in a change, were: density 1% low and 5% (45 cases); Young's modulus 18% low and 21% (29 cases); index 1% high and 3% (34 cases); dielectric constant κ 3% low and 37% (76 cases); Tauc gap 13% low and 23% (31 cases, and 1 with no value). Over amorphous materials of all sorts, they were 1% high and 2% for 50 bond lengths, and 1% high and 13% for 53 coordination numbers. No formation energy or thermal conductivity was compared.", "properties": {"density": {"bar": "met", "least_change_taken_as_resolved": "12%"}, "Young's modulus": {"bar": "missed, with an error in a change of 21% (23% among films), against a bar of 11% and 64% for predicting no change", "least_change_taken_as_resolved": "26%"}, "refractive index": {"bar": "missed, with an error in a change of 4.1% among films, against a bar of 3.5% and 19% for predicting no change", "least_change_taken_as_resolved": "7%"}, "dielectric constant κ": {"bar": "missed, with an error in a change of 37% (45% among films), against a bar of 15% and 90% for predicting no change", "least_change_taken_as_resolved": "57%"}, "Tauc gap": {"bar": "missed, with an error in a change of 23%, against a bar of 9% and 39% for predicting no change", "least_change_taken_as_resolved": "26%"}, "mean bond length": {"bar": "missed, with an error in a change of 2.7% among films, against a bar of 2% and 22% for predicting no change", "least_change_taken_as_resolved": "4%"}, "mean coordination number": {"bar": "missed, with an error in a change of 13% (15% among films), against a bar of 10% and 69% for predicting no change", "least_change_taken_as_resolved": "17%"}}}, "atoms_in_the_cell": {"Al": 4, "Hf": 19, "O": 68, "Si": 10, "Zr": 2}, "density_g_per_cm3": 6.146, "youngs_modulus_gpa": 97.932, "mean_coordination": 5.286, "mean_bond_length_angstrom": 1.973, "formation_energy_ev_per_atom": -3.403, "bulk_modulus_gpa": 71.356, "shear_modulus_gpa": 38.518, "failures": [], "structure_from_the_learned_potential": {"cubic_cell_side_angstrom": 11.15, "positions_angstrom": {"Al": [[8.183, 1.824, 1.378], [5.378, 1.308, 2.674], [2.547, 4.64, 5.839], [1.933, 2.988, 9.472]], "Hf": [[2.93, 6.167, 8.663], [5.527, 4.014, 7.684], [3.996, 1.307, 5.439], [7.63, 1.077, 8.741], [5.698, 2.627, 11.073], [4.24, 6.105, 2.778], [4.206, 0.823, 8.525], [7.399, 7.806, 1.237], [7.282, 4.601, 4.344], [5.861, 10.715, 0.176], [9.853, 10.266, 6.771], [9.317, 4.087, 8.497], [1.361, 10.399, 4.143], [9.967, 5.926, 0.812], [2.153, 2.896, 3.424], [2.016, 5.558, 0.709], [9.187, 10.348, 3.566], [4.312, 9.302, 2.549], [9.362, 7.063, 3.857]], "O": [[8.886, 8.686, 5.416], [5.015, 10.882, 6.822], [10.803, 7.088, 2.517], [7.998, 2.754, 4.498], [10.685, 6.467, 5.64], [3.927, 10.308, 4.659], [1.447, 2.755, 7.726], [3.158, 7.819, 9.687], [8.984, 7.475, 11.02], [6.49, 6.944, 10.588], [4.12, 7.85, 3.968], [3.783, 8.324, 6.449], [9.977, 6.347, 8.179], [6.194, 8.898, 5.543], [8.526, 10.594, 8.156], [7.532, 7.706, 7.54], [2.119, 4.804, 9.878], [8.287, 0.135, 5.199], [3.67, 1.579, 3.284], [11.068, 9.853, 2.697], [2.875, 6.099, 4.907], [1.394, 6.49, 7.41], [2.702, 0.58, 7.065], [6.295, 4.452, 5.979], [3.316, 3.28, 5.083], [8.679, 0.493, 2.32], [3.596, 4.898, 7.23], [6.125, 2.637, 9.115], [10.895, 8.655, 7.316], [4.213, 9.438, 0.4], [2.795, 4.498, 2.395], [2.499, 7.171, 1.929], [4.871, 5.44, 9.224], [1.542, 9.384, 11.056], [9.507, 4.939, 4.16], [7.287, 1.813, 6.89], [0.577, 6.835, 0.168], [6.607, 2.444, 1.972], [5.85, 11.137, 9.378], [7.308, 1.276, 11.013], [4.138, 5.817, 0.568], [4.713, 1.195, 0.86], [6.258, 4.485, 0.18], [3.566, 2.363, 9.728], [1.601, 1.279, 5.075], [7.348, 9.539, 0.377], [5.685, 4.943, 3.259], [5.516, 7.625, 2.016], [7.559, 6.641, 4.979], [0.322, 4.476, 1.18], [9.574, 2.781, 1.003], [11.129, 0.587, 7.234], [10.72, 10.599, 4.936], [0.79, 2.132, 2.18], [5.892, 1.312, 4.549], [8.398, 8.62, 2.863], [0.721, 2.543, 10.642], [5.707, 10.677, 2.404], [9.135, 2.282, 9.063], [0.945, 4.227, 4.963], [10.057, 4.024, 6.636], [4.62, 2.313, 7.063], [2.399, 9.835, 2.486], [9.37, 5.054, 10.268], [3.216, 10.497, 9.375], [8.387, 6.132, 2.173], [7.521, 4.954, 8.401], [1.651, 8.578, 4.899]], "Si": [[4.768, 9.578, 5.933], [2.979, 7.695, 5.144], [7.47, 7.978, 5.951], [5.438, 5.717, 10.734], [11.035, 7.075, 7.186], [10.602, 4.783, 5.354], [0.025, 2.837, 0.917], [7.394, 1.499, 5.306], [1.299, 1.374, 6.834], [2.992, 9.293, 10.381]], "Zr": [[8.191, 6.763, 9.212], [0.965, 8.491, 1.561]]}}, "structure_relaxed_by_dft": {"cubic_cell_side_angstrom": 11.092, "positions_angstrom": {"Al": [[8.108, 1.861, 1.382], [5.334, 1.301, 2.671], [2.549, 4.625, 5.802], [1.934, 3.001, 9.436]], "Hf": [[2.973, 6.145, 8.581], [5.564, 3.995, 7.597], [3.969, 1.312, 5.407], [7.599, 1.067, 8.724], [5.584, 2.635, 10.999], [4.179, 6.078, 2.777], [4.221, 0.851, 8.483], [7.355, 7.765, 1.264], [7.269, 4.57, 4.218], [5.861, 10.668, 0.191], [9.809, 10.207, 6.751], [9.304, 4.034, 8.448], [1.353, 10.373, 4.111], [9.892, 5.842, 0.853], [2.122, 2.887, 3.399], [2.003, 5.543, 0.684], [9.129, 10.317, 3.551], [4.273, 9.261, 2.521], [9.326, 7.036, 3.87]], "O": [[8.845, 8.636, 5.413], [5.0, 10.829, 6.806], [10.739, 7.026, 2.501], [7.997, 2.725, 4.446], [10.624, 6.416, 5.602], [3.878, 10.261, 4.655], [1.457, 2.777, 7.694], [3.167, 7.79, 9.622], [8.943, 7.405, 11.013], [6.46, 6.925, 10.536], [4.085, 7.832, 3.955], [3.743, 8.268, 6.438], [9.961, 6.268, 8.141], [6.153, 8.832, 5.529], [8.465, 10.514, 8.124], [7.497, 7.631, 7.523], [2.116, 4.803, 9.799], [8.242, 0.13, 5.211], [3.627, 1.547, 3.269], [10.981, 9.814, 2.684], [2.841, 6.066, 4.833], [1.42, 6.404, 7.31], [2.69, 0.6, 7.03], [6.288, 4.403, 5.865], [3.309, 3.271, 5.032], [8.613, 0.522, 2.305], [3.653, 4.906, 7.139], [6.052, 2.566, 9.056], [10.867, 8.595, 7.285], [4.189, 9.41, 0.383], [2.776, 4.469, 2.352], [2.485, 7.158, 1.894], [4.875, 5.402, 9.159], [1.517, 9.336, 10.97], [9.481, 4.896, 4.094], [7.259, 1.856, 6.877], [0.535, 6.784, 0.164], [6.537, 2.463, 1.982], [5.828, 11.05, 9.334], [7.248, 1.291, 10.963], [4.118, 5.781, 0.553], [4.672, 1.172, 0.878], [6.258, 4.46, 0.163], [3.569, 2.392, 9.742], [1.563, 1.302, 5.058], [7.345, 9.493, 0.4], [5.624, 4.914, 3.204], [5.471, 7.593, 2.008], [7.531, 6.587, 4.956], [0.34, 4.437, 1.194], [9.5, 2.829, 1.02], [11.059, 0.607, 7.227], [10.664, 10.558, 4.925], [0.759, 2.07, 2.176], [5.866, 1.31, 4.541], [8.357, 8.579, 2.872], [0.712, 2.528, 10.584], [5.691, 10.618, 2.418], [9.116, 2.245, 9.063], [0.955, 4.193, 4.912], [10.01, 3.955, 6.573], [4.587, 2.325, 7.022], [2.36, 9.789, 2.457], [9.308, 5.021, 10.21], [3.183, 10.483, 9.309], [8.296, 6.068, 2.215], [7.496, 4.878, 8.339], [1.612, 8.542, 4.873]], "Si": [[4.734, 9.525, 5.921], [2.937, 7.66, 5.121], [7.431, 7.915, 5.936], [5.42, 5.69, 10.674], [11.001, 7.014, 7.143], [10.55, 4.73, 5.301], [0.017, 2.81, 0.923], [7.366, 1.509, 5.292], [1.284, 1.389, 6.805], [2.976, 9.269, 10.307]], "Zr": [[8.169, 6.696, 9.2], [0.923, 8.453, 1.528]]}}, "run_times": ["melt and quench on the learned potential PET-MAD-S 1.6 (with VASP's single points, to correct its pressure), 6 runs (97 to 103 atoms): 6,548 to 10,581 s each on 4 vCPUs (AMD EPYC).", "r²SCAN+rVV10 relaxation in VASP, 6 runs (97 to 103 atoms): 304 to 579 s each on 16 vCPUs (AMD EPYC, Intel Xeon).", "r²SCAN response to a field in VASP, 4 runs (97 to 102 atoms): 880 to 1,680 s each on 16 vCPUs (AMD EPYC, Intel Xeon).", "r²SCAN+rVV10 force constants in VASP, 4 runs (97 to 102 atoms): 529 to 699 s each on 16 vCPUs (AMD EPYC).", "r²SCAN+rVV10 elastic constants in VASP, 6 runs (97 to 103 atoms): 734 to 1,731 s each on 16 vCPUs (AMD EPYC, Intel Xeon).", "HSE06 levels in VASP, 4 runs (97 to 102 atoms): 211 to 293 s each on 16 vCPUs (AMD EPYC).", "r²SCAN optical spectrum in VASP, 4 runs (97 to 102 atoms): 480 to 730 s each on 16 vCPUs (AMD EPYC, Intel Xeon)."]}